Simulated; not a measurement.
{"formula": "BiTi4N2S", "space_group": "P-6m2", "property": "electric field gradients and quadrupole couplings", "method": {"name": "r²SCAN", "program": "dft", "known_error": "In our tests on 74 crystals, 83 quadrupole couplings of various elements lay typically 10% from the measured ones, and within 25% four times in five, though small ones can be far off."}, "notes": ["The gradients are for atoms at rest. Vzz is the tensor's principal value of largest size. A coupling is the size of eQVzz/h, for the isotope's tabulated quadrupole moment Q (Stone, IAEA, INDC(NDS)-0833, 2021, and for Bi arXiv:2503.19488). A site's number counts its element's sites in the structure's order. The gradients are calculated with harder PAW data than usual, which can change the gradients at elements other than Bi by about a tenth.", "Spin–orbit coupling is left out, which can move the gradients at and beside Bi. In our tests it moved some heavy elements' by next to nothing, and Bi's in Bi₂Se₃ by over half."], "caution": "Some of these results are doubtful; see the notes after them.", "values": {"sites": {"Bi": {"Vzz_1e21_V_per_m2": -54.4, "asymmetry": 0.0, "Vzz_axis": "along c", "isotope": "209Bi", "quadrupole_coupling_size_MHz": 555, "highest_NQR_line_MHz": 92.5}, "Ti1": {"Vzz_1e21_V_per_m2": 1.05, "asymmetry": 0.0, "isotope": "49Ti", "quadrupole_coupling_size_MHz": 6.3, "highest_NQR_line_MHz": 1.35}, "Ti2": {"Vzz_1e21_V_per_m2": 2.24, "asymmetry": 0.0, "isotope": "49Ti", "quadrupole_coupling_size_MHz": 13.4, "highest_NQR_line_MHz": 2.87}, "N": {"Vzz_1e21_V_per_m2": -0.26, "asymmetry": 0.0, "isotope": "14N", "quadrupole_coupling_size_MHz": 0.13, "highest_NQR_line_MHz": 0.098}, "S": {"Vzz_1e21_V_per_m2": 2.61, "asymmetry": 0.0, "isotope": "33S", "quadrupole_coupling_size_MHz": 4.39, "highest_NQR_line_MHz": 2.19}}}, "structure": {"cell": {"a": 3.251, "c": 12.013}, "sites": [["Bi", "1a", 0, 0, 0], ["Ti", "2g", 0, 0, 0.3585], ["Ti", "2h", "1/3", "2/3", 0.1919], ["N", "2i", "2/3", "1/3", 0.2726], ["S", "1d", "1/3", "2/3", 0.5]], "relaxed_in": "r²SCAN", "starting_structure": "a calculated one from the Open Quantum Materials Database"}, "ground_state": {"method": "r²SCAN", "program": "dft", "energy_above_hull_meV_per_atom": 107, "magnetic_order": "none"}, "notes_on_the_results": {"notes": ["By Löwdin's projections, Bi's p orbital along the axis of Vzz holds 1.39 electrons, and the two across it 1.10 each on average. These counts move charge from anions to cations, so they compare only between sites with like neighbours, and to about 0.03 electron. In our tests such counts followed large changes of a gradient, but not always those of about 10%.", "At Ti1, Ti2, N and S, a coarser mesh of k-points may change the gradient by up to a quarter, or by 0.04 × 10²¹ V/m² where it is small."]}, "run_times": {"this_property": ["r²SCAN single point with electric field gradients (8 atoms, 4,375 k-points, 800 eV cutoff): 28 s on 16 vCPUs (AMD EPYC).", "r²SCAN single point with electric field gradients (8 atoms, 2,400 k-points, 800 eV cutoff): 83 s on 4 vCPUs (Intel Xeon).", "r²SCAN single point (8 atoms, 900 k-points): 15 s on 4 vCPUs (AMD EPYC).", "Together these used 14 vCPU-minutes."]}}